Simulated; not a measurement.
{"step": "SiH2I2* → SiH2I* + I*", "covered_by": "C6H6*, 3 in the cell, or 1.7 a nm²", "abbreviations": {"C6H6": "benzene, C6H6"}, "face": "C54-TiSi₂(111)", "about": "Part of a network of reactions for the thermal atomic layer deposition of TiSi2 on itself. The slab was cut from the crystal at rev-vdW-DF2's lattice (a = 4.805, b = 8.267, c = 8.541 Å), and is 6.9 Å thick, with its lowest 42% of atoms held and Si outermost. In rev-vdW-DF2 it had the lowest surface energy of 26 endings of 9 low-index faces that aren't polar, each in its smallest cell, at chemical potentials midway between those of the film's equilibria with its two neighbouring solids. In rev-vdW-DF2's tests of this slab with Cl, CO and an adatom, a finer k-mesh than the energies' moved an energy of adsorption by up to 0.01 eV (1.1%), a wider cell (where the site was the same) by 0.006 eV (0.5%), and more held layers by 0.04 eV (3.5%), where the percentages are of those energies' mean size. The film is taken to be this form of the crystal, though it may grow in another, or be amorphous.", "method": "Plane-wave PAW DFT in our DFT code. rev-vdW-DF2 made the structures and vibrations, from starts that learned potentials proposed, and r²SCAN+rVV10, optB88-vdW and RPBE are single points on those structures. optB88-vdW is close kin to rev-vdW-DF2, so their agreement shows little. RPBE has no dispersion, so it binds large fragments too weakly, to the slab and to each other. A star marks what is adsorbed. Energies are electronic, with no zero-point energy unless they say so. PET-MAD ran with D3 dispersion. The slab is Ti32Si64, with its lowest 40 atoms held, in a cell of 1.82 nm² by 25 Å, with a dipole correction. Its k-mesh is 2×2 shifted for structures and 2×2 shifted for energies, which are extrapolated from a Gaussian smearing of 0.2 eV. Each energy had a search for lower electronic states. rev-vdW-DF2's also tested for a magnet, and the other methods have spin only where it found one. In a bond or a structure the slab's atoms are marked (s) and the layer's (l), and z is from the slab's highest atom under the layer alone. Atoms count as bonded within 1.22 times the sum of their covalent radii plus 0.1 Å, and hollows of different stacking aren't told apart. Wavenumbers are with the slab held still, so by the reduced mass the stretch of a bond to one of its atoms is too low, by up to about half where that atom is much the lighter. The layer is held still too, so the stretch of a heavy atom's bond to one of its light atoms can be several times too low. The layer's copies are spectators, and whatever the equation names is added to them. Every structure has that same count, which stay whole on the slab but are arranged anew, and its energy is taken against the layer alone, as its own search arranged it, which needn't be the lowest way. What is added can squeeze the spectators into the rest of a small cell, which can cost more than on a wide face at this coverage. Only a metal atom that is added, bare or in a complex, may bond to spectators, and not if one of its ligands is their like. Any other bond to one counts as another species, and so as another step. Whether such a layer would form, or last at a process's temperature, isn't tested here. Each reactant and product is at its lowest found, in a cell of its own with the whole layer. But SiH2I2* was sought by landing the free molecule, so a lower form may lie behind a barrier. A path may pass through such a form, and the values still count from the given one.", "the_layer_alone_in_rev-vdW-DF2": {"copies_by_their_bonds": {"no bond to the slab": 3}}, "search": "The learned potential PET-MAD began 18 scans and 40 guesses with the bonds half made, tried tops in 96 further arrangements of the spectators, and refined the lowest. DFT tried 3 of its lowest paths, and a lower one may exist. Moves between sites, of the spectators too, are taken to be faster than the step.", "known_errors": ["Against 15 barriers of small molecules on Ru, Rh, Ir and NiAl, derived from measurements (three are those of functionals that match molecular beams, one of them RPBE), the mean absolute error was 0.41 eV (46% of the mean size) in rev-vdW-DF2, 0.50 (55%) in r²SCAN+rVV10, 0.35 (39%) in optB88-vdW and 0.16 (18%) in RPBE. On average rev-vdW-DF2 put the 7 from the gas 0.56 eV (77%) too low, the 5 splittings on the surface 0.29 eV (31%) too low and the 3 recombinations 0.28 eV (22%) too high. In rev-vdW-DF2, 29 differences between them of over 0.2 eV (0.87 on average) were 58% off, and 86% had the right sign. So rev-vdW-DF2 missed our pass mark (0.2 eV and 25%, with differences under 50% off and 85% right in sign). RPBE met it. Trends between faces are barely tested. No measured case had a halogen, a precursor or a large ligand, or was on Mo or a silicide.", "That check is of clean faces. Among spectators only two values were checked, water's binding among O on Ru and CO's barrier to burning among O on Rh (with 0.44 of a layer, against the measured 0.5), and the mean absolute error was 0.18 eV (20% of the mean size) in rev-vdW-DF2, 0.33 (37%) in r²SCAN+rVV10, 0.18 (21%) in optB88-vdW and 0.27 (30%) in RPBE. These are too few for a pass.", "A lower arrangement may exist. A fragment that is no step's reactant has seldom had such a start.", "Of 161 random states and tops on covered faces, a search twice as long from another seed found one lower by over 0.1 eV for 29 (18%), by 1.12 eV at most, and only a higher one for 25. It found one for 1 of the 2 that had none.", "In 14 random cases with no spin in the narrower cells, VASP's r²SCAN+rVV10 gave the saddles' heights over their two ends within 0.008 eV of this program's on average (1.0% of their mean size), and 0.04 eV at worst."], "outcome": "The top is a saddle that was converged on DFT's forces, with a negative curvature along its mode. DFT relaxations from its two sides gave the structures before and after it. Those could stop at 0.05 eV/Å, so either may be a shelf and no true minimum.", "top_above_the_reactants_eV": {"covered": {"rev-vdW-DF2": 0.07, "r²SCAN+rVV10": 0.06, "optB88-vdW": 0.03, "RPBE": -0.02, "range": "0.09 eV, of values near zero (0.04 eV without RPBE)"}}, "top_above_the_free_molecule_eV": {"covered": {"rev-vdW-DF2": -1.22, "r²SCAN+rVV10": -1.14, "optB88-vdW": -1.34, "RPBE": 0.04, "range": "1.38 eV, 148% of their mean size (0.20 eV without RPBE)", "signs": "differ, but only by RPBE's"}, "clean": {"r²SCAN+rVV10": -0.09, "optB88-vdW": -0.17, "RPBE": 0.59}}, "top_above_the_products_eV": {"covered": {"rev-vdW-DF2": 0.56, "r²SCAN+rVV10": 0.49, "optB88-vdW": 0.49, "RPBE": 0.55, "range": "0.07 eV, 13% of their mean size (0.07 eV without RPBE)"}, "clean": {"r²SCAN+rVV10": 1.34, "optB88-vdW": 1.28, "RPBE": 1.09}}, "rise_of_the_top_from_the_clean_face_eV": {"r²SCAN+rVV10": -1.06, "optB88-vdW": -1.17, "RPBE": -0.55, "signs": "agree"}, "rates": {"about": "By transition-state theory, at kT/h over the highest in free energy of the top and the two sides, with no tunnelling, diffusion or count of equivalent paths. Where two fragments meet, a constant is per site, and is to be multiplied by both coverages. The adsorbate's atoms vibrate harmonically on a rigid slab, with imaginary modes and those under 50 cm⁻¹ raised to that, which understates the entropy of what is loosely bound. They leave out the layer's own vibrations and the entropy of its arrangements.", "°C": [200, 300, 400], "forward": {"rev-vdW-DF2_zero_point_change_to_the_top_eV": 0.0, "rev-vdW-DF2_prefactor_over_the_top_at_300_°C_per_s": "1.8e+12", "log10_rate_constant_per_s": {"rev-vdW-DF2": [11.5, 11.6, 11.7], "r²SCAN+rVV10": [11.6, 11.7, 11.8], "optB88-vdW": [11.9, 12.0, 12.0], "RPBE": [12.4, 12.4, 12.4], "range": [0.9, 0.8, 0.7], "range_without_RPBE": [0.4, 0.4, 0.3]}}, "backward": {"rev-vdW-DF2_zero_point_change_to_the_top_eV": 0.0, "rev-vdW-DF2_prefactor_over_the_top_at_300_°C_per_s": "1.9e+12", "log10_rate_constant_per_s": {"rev-vdW-DF2": [6.3, 7.4, 8.1], "r²SCAN+rVV10": [7.0, 7.9, 8.6], "optB88-vdW": [7.0, 8.0, 8.6], "RPBE": [6.3, 7.4, 8.1], "range": [0.7, 0.6, 0.5], "range_without_RPBE": [0.7, 0.6, 0.5]}}, "from_the_gas": {"about": "Of an ideal gas that is trapped at every collision, and then either leaves or takes this step, on 15 sites a nm². It assumes a free way to where the path begins, which may be a ready hole in the layer, so the real chance may be orders of magnitude lower.", "collisions_per_site_and_s_at_10_Pa": [4800.0, 4400.0, 4000.0], "log10_chance_per_collision_if_the_way_in_is_free": {"rev-vdW-DF2": [0.0, 0.0, 0.0], "r²SCAN+rVV10": [0.0, 0.0, 0.0], "optB88-vdW": [0.0, 0.0, 0.0], "RPBE": [-5.3, -5.0, -4.8], "range": [5.3, 5.0, 4.8], "range_without_RPBE": [0.0, 0.0, 0.0]}}}, "in_rev-vdW-DF2": {"apart": {"SiH2I2*": "I to 1 Ti (×2); Si to 1 Si", "I*": "I to 1 Ti", "SiH2I*": "Si to 1 Si and 1 Ti; I to 1 Si"}, "along_the_path": {"before": {"eV_against_the_top_on_the_structures_mesh": -0.06, "parting_I1–Si2_Å": 2.7, "bonded": "I to 1 Ti (×2); Si to 1 Si"}, "top": {"eV_against_the_top_on_the_structures_mesh": 0.0, "parting_I1–Si2_Å": 3.53, "bonded": "I to 1 Si and 1 Ti; Si to 1 Si"}, "after": {"eV_against_the_top_on_the_structures_mesh": -0.08, "parting_I1–Si2_Å": 4.72, "bonded": "I to 1 Si and 1 Ti; Si to 1 Si"}}, "at_the_top": {"bonds_to_the_slab_Å": {"I1–Ti(s)": [3.02], "I1–Si(s)": [3.03], "Si2–Si(s)": [2.37]}, "own_bonds_Å": {"Si2–H3": 1.49, "Si2–H4": 1.5, "Si2–I5": 2.56}, "bader_charge_e": -0.62, "bader_charges_e": {"I1": -0.44, "Si2": 1.58, "H3": -0.63, "H4": -0.63, "I5": -0.49}, "work_function_eV": {"the_layer_alone": 4.35, "with_it": 4.62}, "wavenumbers_cm-1": "16 27 37 45 48 82 87 245 279 392 599 651 861 2092 2161", "to_the_nearest_spectators_Å": ["I1–H(l) 3.19", "I5–H(l) 3.24", "I5–H(l) 3.28"], "structure_Å": "I1 0.00 0.00 1.93; Si2 2.87 -2.02 2.30; H3 3.24 -0.58 2.42; H4 2.12 -2.48 3.51; I5 5.17 -3.13 2.54; Ti(s) -0.28 1.01 -0.91; Si(s) 0.55 -1.36 -0.72; Si(s) 2.35 -2.76 0.11; H(l) 1.96 1.47 3.97; H(l) 3.03 -5.49 3.14; H(l) 8.04 -4.45 3.43"}}, "notes": ["Some of the clean face's values are from a cell of another width."], "doubts": ["The barrier to getting through the layer from the gas has no estimate here, and may be what limits this step.", "Some of these results are doubtful; see the notes after them."], "notes_on_the_results": {"doubts": ["In rev-vdW-DF2 3 of 6 starts of SiH2I2* didn't stay as they were. The lowest of those became SiHI2* + H*, 0.04 eV above the given state, which may be short-lived.", "On PET-MAD 15 of 56 starts of SiH2I2* broke up, so it may split where it reaches the slab, as most of those starts put it in a ready hole in the layer. Its state is only the lowest that stayed whole.", "On a rigid slab the saddle has no imaginary mode, so its lowest one is left out of the rates."]}, "run_times": ["a search for a fragment's layers with the learned potential PET-MAD (192 atoms): 5,663 s on 16 vCPUs (AMD EPYC).", "anneals by molecular dynamics, and relaxations with a learned potential, and not DFT (132 atoms): 143 s on one shared H100.", "relaxations with a learned potential, and not DFT (132 atoms): 3 s on one shared H100.", "rev-vdW-DF2 relaxation of a slab in our DFT code, 4 runs (132 atoms): 192 to 464 s each on 16 vCPUs (AMD EPYC).", "rev-vdW-DF2 single point on a slab in our DFT code, with a search for lower electronic states, 3 runs (132 to 137 atoms): 32 to 344 s each on 16 vCPUs (AMD EPYC).", "a search for a fragment's poses with the learned potential PET-MAD (101 atoms): 769 s on 16 vCPUs (AMD EPYC).", "a search for a step's saddles with the learned potential PET-MAD, 2 runs (101 to 137 atoms): 1,347 to 1,508 s each on 16 vCPUs (AMD EPYC).", "a search for a fragment's poses among spectators with the learned potential PET-MAD (137 atoms): 1,456 s on 16 vCPUs (Intel Xeon).", "rev-vdW-DF2 search for a saddle and its ends in our DFT code, with the learned potential PET-MAD choosing the steps (137 atoms): 4,294 s on 16 vCPUs (Intel Xeon).", "r²SCAN+rVV10 single point on a slab in our DFT code, with a search for lower electronic states, 2 runs (132 to 137 atoms): 138 to 161 s each on 16 vCPUs (AMD EPYC).", "optB88-vdW single point on a slab in our DFT code, with a search for lower electronic states, 2 runs (132 to 137 atoms): 52 to 69 s each on 16 vCPUs (AMD EPYC, Intel Xeon).", "RPBE single point on a slab in our DFT code, with a search for lower electronic states, 2 runs (132 to 137 atoms): 35 to 50 s each on 16 vCPUs (AMD EPYC).", "rev-vdW-DF2 force constants of an adsorbate by finite differences in our DFT code (137 atoms): 520 s on 16 vCPUs (AMD EPYC)."]}